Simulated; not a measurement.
{"formula": "Zr4Co3Ru", "space_group": "Pmmm", "property": "orbital make-up of the electronic states", "method": {"name": "r²SCAN, with Löwdin's projections of the states", "program": "our DFT code", "known_error": "In our tests on 61 crystals, our DFT code and VASP agreed within 0.05 eV on a centre and 1 point on a share nine times in ten, but another choice of orbitals often changes a share by 10 to 60% of itself, and typically moves a centre by 0.1 eV, or by 0.3 for an early metal's d and 0.7 for a metal's p."}, "notes": ["Our DFT code projects the states on free atoms' orbitals, made orthogonal by Löwdin's method, and our own script averages over energy, so counts and shares are approximate.", "A shell's centre is the mean energy of the middle 80% of its filled states, over all its element's atoms, and its marks are the means around their 10% and 90% points. Its count includes its share of the bonds, so a formally empty shell has one too.", "Energies are from the Fermi level, and states are counted down to −12 eV, or −17 for Zr 4d. A shell may have gaps between its marks, so its centre is a mean and needn't be a level. Weight in a distant band can pull a mark far out, and the centre too.", "Densities of states are of both spins, and are converged to about 5%, except beside narrow peaks and in dips. Those at the Fermi level are averaged over about 0.1 eV, so beside a steep edge they take in its tail.", "The rest of the states lies in shells that aren't named, such as most elements' outer s, or in no orbital, as between the atoms. Most metals' empty p shells aren't projected on, so their neighbours' counts and shares take in part of that weight.", "The remaining notes are on the crystal's structure and ground state.", "r²SCAN puts the magnetic metals Cr, Fe and Co too low in energy beside many of their compounds, so one that has been made can seem unstable, most of all where that element is among its competing phases.", "r²SCAN can give a metal moments that are too large, or that the real one lacks, and can choose the wrong order."], "structure": {"cell": {"a": 3.214, "b": 4.564, "c": 9.134}, "sites": [["Zr", "1a", 0, 0, 0], ["Zr", "1c", 0, 0, 0.5], ["Zr", "2r", 0, 0.5, 0.2471], ["Co", "1f", 0.5, 0.5, 0], ["Co", "2s", 0.5, 0, 0.2488], ["Ru", "1h", 0.5, 0.5, 0.5]], "relaxed_in": "r²SCAN", "starting_structure": "a calculated one from the Alexandria database"}, "values": {"filled_shells": {"Zr 4d": {"electrons_per_atom": 3.1, "centre_eV": -2.47, "lower_mark_eV": -4.2, "upper_mark_eV": -0.6}, "Co 3d": {"electrons_per_atom": 7.8, "centre_eV": -2.41, "lower_mark_eV": -3.7, "upper_mark_eV": -1.3}, "Ru 4d": {"electrons_per_atom": 7.4, "centre_eV": -2.71, "lower_mark_eV": -4.0, "upper_mark_eV": -1.5}}, "states_at_the_fermi_level_per_eV_per_atom": 0.58, "mean_states_per_eV_per_atom_in_ranges_from_the_fermi_level": {"−1.5 to 0 eV": 0.79, "−0.3 to 0 eV": 0.52, "0 to 0.3 eV": 0.58, "0 to 1.5 eV": 0.9}, "shares_at_the_fermi_level_percent": {"Zr 4d": 60, "Co 3d": 16, "Ru 4d": 5, "the rest": 19}, "states_at_the_fermi_level_per_eV_per_atom_of_its_element": {"Zr 4d": 0.69, "Co 3d": 0.24, "Ru 4d": 0.24}}, "ground_state": {"method": "r²SCAN", "program": "our DFT code", "energy_above_hull_meV_per_atom": 8, "magnetic_order": "ferromagnetic"}, "notes_on_the_results": {"notes": ["Within 1.5 eV of the Fermi level the density of states, per eV and atom and averaged over about 0.1 eV, is highest (1.90) at +1.35 eV. Within 1.5 eV of the Fermi level it is lowest (0.45) at −0.70 eV."]}, "run_times": {"this_property": ["Our DFT code, r²SCAN single point with density of states (8 atoms, 352 k-points, 2,400-point k-mesh for the density of states, spin-polarised): 81 s on 16 vCPUs (AMD EPYC)."]}}